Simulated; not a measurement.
{"formula": "TlTmS2", "space_group": "R-3m", "property": "band gap under pressure", "method": {"name": "r²SCAN+rVV10, from cells of slightly less and more volume with the shape and atoms relaxed, at 0 K", "program": "our DFT code", "known_error": "In our tests of r²SCAN on nine mostly stiff crystals without moments, the gap's dE/d ln V was on average 1.0 eV from the measured one and its dE/dP 7 meV per GPa, though a soft crystal's error per GPa can be many times that; none of those tests used our PAW files with 4f in the core."}, "notes": ["With 4f held in the core, the band edges are those of the other electrons, and the real crystal may have a 4f level between them.", "The slopes leave out spin–orbit coupling, which can change them.", "The remaining notes are on the crystal's structure and ground state.", "Tm is calculated as trivalent, with its 4f electrons held in the core, so their moment and levels are left out. Its PAW file is pslibrary's, regenerated with an added f projector that was set by agreement with VASP.", "Tm's empty 4f level may really lie below the conduction band, and narrow the gap.", "The gap in r²SCAN+rVV10 is typically 20 to 30% too narrow, by our tests.", "With spin–orbit coupling a gap in r²SCAN+rVV10 is usually too narrow, so it needn't be nearer the real one than the gap without.", "The ground state's values with spin–orbit coupling are our DFT code's without it, plus the changes that VASP finds in r²SCAN, since our DFT code can't add it with our PAW files that hold 4f electrons in the core."], "caution": "Some of these results are doubtful; see the notes after them.", "structure": {"cell": {"a": 3.925, "c": 22.396}, "sites": [["Tl", "3a", 0, 0, 0], ["Tm", "3b", 0, 0, 0.5], ["S", "6c", 0, 0, 0.2323]], "relaxed_in": "r²SCAN+rVV10", "starting_structure": "a calculated one from the Materials Project"}, "values": {"gap_slope_with_pressure_meV_per_GPa": -15.9, "gap_slope_with_log_volume_eV": 0.88, "least_direct_gap_slope_with_log_volume_eV": null, "hydrostatic_bulk_modulus_GPa": 55.3}, "ground_state": {"method": "r²SCAN+rVV10", "program": "our DFT code", "energy_above_hull_meV_per_atom": 0, "band_gap_eV": 1.53, "band_gap_with_spin_orbit_eV": 1.41, "magnetic_order_without_4f_moments": "none"}, "notes_on_the_results": {"notes": ["With 2% less and more volume (steps of 0.02 in ln V), and the shape and atoms relaxed, the pressure changes by +1.15 and −1.06 GPa, which is a bulk modulus of 55.3 GPa. Each 1% of volume changes a by 0.34% and c by 0.32%.", "The r²SCAN+rVV10 gap changes by −20 meV when squeezed and by +15 meV when stretched, so dE/d ln V is 0.88 eV and dE/dP is −15.9 meV per GPa.", "The least direct gap changes by −65 meV when squeezed and by +12 meV when stretched. Those make no single slope. The squeezed side alone gives a dE/d ln V of 3.27 eV and the stretched side 0.62, and neither counts as a result.", "A slope of under 1 eV in the volume is within the method's error, so even its sign is unsure.", "The remaining notes are on the crystal's structure and ground state.", "The ground state's band edges weren't searched for again with spin–orbit coupling, so its gap with that may be too wide."]}, "run_times": {"this_property": ["Our DFT code, r²SCAN+rVV10 relaxation in a fixed cell, 5 runs (4 atoms, 400 k-points): from 10 s (1 step) to 17 s (3 steps) on 4 vCPUs (AMD EPYC), summing to 63 s.", "Our DFT code, r²SCAN+rVV10 single point with band energies, 3 runs (4 atoms, 100 k-points, bands at 46 k-points): 5 to 7 s each on 4 vCPUs (AMD EPYC), summing to 17 s.", "Together these used 5.3 vCPU-minutes."]}}